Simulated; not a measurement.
{"formula": "(O2)Sb(Cl2)F6", "space_group": "P-1", "property": "Mössbauer parameters", "of": {"nucleus": "121Sb"}, "method": {"name": "r²SCAN+rVV10", "program": "dft", "known_error": "In our tests its isomer shifts missed 16 measured ones by 0.5 mm/s on average, and its quadrupole couplings missed 83 measured ones of various elements, three of them Sb's, by 10% in the median."}, "notes": ["The parameters are for atoms at rest. Velocities are for the γ ray of 37.13 keV. The coupling is eQVzz, for the ground level's tabulated quadrupole moment Q of −543 mb (Stone, IAEA, INDC(NDS)-0833, 2021). A site's number counts its element's sites in the structure's order.", "The hyperfine field rests on the calculated magnetic order, leaves out its orbital and dipolar parts, and isn't given as a value. At Sb in Pd₂MnSb it was 15% too large (Phys. Rev. C 13, OSTI 7362589).", "The isomer shift is against InSb, from the density at the nucleus by a straight line that is fitted to the measured shifts of 16 sites. In our tests that line put InSb itself at +0.47 mm/s, and not at zero. How well it ranks similar crystals hasn't been tested.", "Spin–orbit coupling is left out, which can move the gradients at and beside Sb. In our tests it moved some heavy elements' by next to nothing, and Bi's in Bi₂Se₃ by over half.", "The gradients are those of the magnetic state, whose order, uneven filling of the orbitals or slight distortion can give a site a gradient or an asymmetry that the structure's symmetry forbids.", "The remaining notes are on the crystal's structure and ground state.", "Where the moments lie on non-metals, the gap in r²SCAN+rVV10 can be far narrower than a hybrid functional's.", "r²SCAN+rVV10 can choose the wrong magnetic order, or give one to a crystal that really has none."], "caution": "The crystal's structure or ground state is in some doubt; see the notes after the results.", "structure": {"cell": {"a": 5.139, "b": 6.471, "c": 11.25, "alpha": 74.79, "beta": 80.46, "gamma": 82.63}, "sites": [["Sb", "1a", 0, 0, 0], ["Sb", "1g", 0, 0.5, 0.5], ["Cl", "2i", 0.3725, 0.2993, 0.175], ["Cl", "2i", 0.3888, 0.5403, 0.775], ["O", "2i", 0.2873, 0.9063, 0.6403], ["O", "2i", 0.4313, -0.002, 0.6739], ["F", "2i", 0.0749, 0.0459, 0.1513], ["F", "2i", 0.0754, 0.3951, 0.6668], ["F", "2i", 0.1616, 0.7161, 0.0389], ["F", "2i", 0.2079, 0.2606, 0.4558], ["F", "2i", 0.296, 0.6624, 0.4584], ["F", "2i", 0.3244, 0.1026, 0.9145]], "relaxed_in": "r²SCAN+rVV10", "starting_structure": "a calculated one from the Materials Cloud three-dimensional crystals database, as copied in the data set Massive Atomic Diversity"}, "values": {"sites": {"Sb1": {"isomer_shift_mm_per_s": 9.92, "quadrupole_coupling_mm_per_s": -2.17, "Vzz_1e21_V_per_m2": 4.95, "asymmetry": 0.18, "Vzz_axis": "towards a neighbouring F", "contact_hyperfine_field_T": null}, "Sb2": {"isomer_shift_mm_per_s": 9.94, "quadrupole_coupling_mm_per_s": 1.6, "Vzz_1e21_V_per_m2": -3.66, "asymmetry": 0.78, "Vzz_axis": "at 12° to its shortest bond (to F)", "contact_hyperfine_field_T": null}}, "mean_isomer_shift_mm_per_s": 9.93}, "ground_state": {"method": "r²SCAN+rVV10", "program": "dft", "energy_above_hull_meV_per_atom": 0, "magnetic_order": "antiferromagnetic", "kind_of_order_is_decided_in_this_method": false}, "notes_on_the_results": {"notes": ["At Sb1 the calculation gives a contact hyperfine field of zero.", "At Sb2 the calculation gives a contact hyperfine field of zero.", "By Löwdin's projections, Sb1's valence shell holds 0.87 s and 1.46 p electrons, of which the p orbital along the axis of Vzz holds 0.49 electrons, and the two across it 0.49 each on average; Sb2's valence shell holds 0.87 s and 1.46 p electrons, of which the p orbital along the axis of Vzz holds 0.49 electrons, and the two across it 0.49 each on average. These counts move charge from anions to cations, so they compare only between sites with like neighbours, and to about 0.03 electron. In our tests an imbalance of under 0.2 electron followed the gradient poorly. In a few test crystals an s electron was worth about −19 mm/s of shift, and a p electron +1.", "The remaining notes are on the crystal's structure and ground state.", "The magnetic order is undecided, since the lowest states are too close to rank with confidence."]}, "run_times": {"this_property": ["r²SCAN+rVV10 single point with electric field gradients (22 atoms, 120 k-points, spin-polarised): 48 s on 16 vCPUs (AMD EPYC).", "r²SCAN+rVV10 single point (22 atoms, 120 k-points, spin-polarised): 1.7 min on 16 vCPUs (AMD EPYC).", "Together these used 39 vCPU-minutes."]}}